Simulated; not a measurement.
{"formula": "SrSnV2O8", "space_group": "C2/c", "property": "point defect", "of": {"defect": "interstitial H"}, "method": {"name": "r²SCAN supercell at one k-point, searched from several starting structures in PBEsol, corrected for its size, and set against HSE06's band edges", "program": "VASP 6.6.1, with our DFT code for the band edges and the permittivity, and pydefect 0.10.1 for the correction"}, "notes": ["Charges from +1 to −1 were calculated, in a supercell of 96 atoms whose images lie 10.3 Å apart. There, at one mean-value k-point, away from Γ, VASP relaxed eleven defect structures with PBEsol, and then, with r²SCAN, the best at each charge that the defect held. A relaxation stops, often at its first step in the second functional, once it is predicted to gain under 4 meV more in the first or 8 meV in the second, and that gain is counted. One that runs out of steps may have up to 50 meV left. The size correction (after Kumagai and Oba) uses a static permittivity of 7.3 to 10.4 by axis.", "Only its likeliest places were calculated, so a lower one may have been missed. Only the nearest neighbours are listed, so longer bonds may be left out. In such a compound of V, HSE06's gap may be too wide as well as too narrow, and the levels' depths err with it. The edges' error also passes into the formation energies of charged states, and of those with a shallow or localised carrier.", "The remaining notes are on the crystal's structure and ground state.", "In our tests on thirteen oxides of pentavalent V, the gap in r²SCAN was from 13% narrower than the measured one to 30% wider, and more often wider."], "structure": {"cell": {"a": 16.718, "b": 5.669, "c": 8.583, "beta": 118.91}, "sites": [["Sr", "4e", 0, 0.6724, 0.25], ["Sn", "4c", 0.25, 0.25, 0], ["V", "8f", 0.1404, 0.2327, 0.2611], ["O", "8f", 0.0396, 0.2804, 0.087], ["O", "8f", 0.1375, 0.0408, 0.8557], ["O", "8f", 0.1589, 0.4722, 0.4033], ["O", "8f", 0.2254, 0.2254, 0.2083]], "relaxed_in": "r²SCAN", "starting_structure": "a guess, made by putting other elements into another crystal's structure, and relaxing or resizing it with learned potentials"}, "values": {"host_band_gap_eV": 4.86, "stable_charges": [1, 0], "transition_levels": [{"charges": "+1/0", "above_valence_band_eV": 3.59, "below_conduction_band_eV": 1.27}], "formation_energy_with_fermi_level_at_valence_band_top_eV": {"+1": -2.49, "0": 1.1, "-1": 6.65}, "formation_energy_with_fermi_level_in_mid_gap_eV": -0.06, "growth_for_these_energies": {"favours_the_defect": "most", "chemical_potentials_from_elements_at_0_K_eV": {"H": -0.71}, "in_equilibrium_with": ["H₂ gas at 1000 K and 1 bar"]}, "unpaired_electrons": {"+1": 0, "0": 1}, "capture_of_a_carrier": {"charge_before": 0, "captures": "hole", "zero_phonon_line_eV": 3.59, "relaxation_energy_eV": 0.96, "mean_phonon_energy_meV": 93, "huang_rhys_factor": 10.4, "classical_barrier_to_nonradiative_capture_eV": 1.8, "emission_peak_if_radiative_eV": 2.63, "emission_width_at_300_K_eV": 0.72}}, "ground_state": {"method": "r²SCAN", "program": "our DFT code", "energy_above_hull_meV_per_atom": 0, "magnetic_order": "none"}, "notes_on_the_results": {"notes": ["Aligned by the mean electrostatic potential, HSE06's valence-band top lies 0.72 eV below r²SCAN's, and its conduction-band bottom 0.49 eV above r²SCAN's, whose gap is 3.65 eV with the supercell's settings. These values leave out spin–orbit coupling, which hardly changes the ground state's gap. Unless it is said below, a deep level stays put while those edges move, so its depth changes by that edge's shift.", "At a charge of +1, it has 1 O at 1.07 Å. At a charge of 0, with one unpaired electron and 87% of the atoms' spin on one V, it has 1 O at 1.01 Å.", "At a charge of −1 it or the atoms near it can rearrange, but the best such structure that was found misses being stable by 0.69 eV where it comes nearest: it has 1 V at 1.64 Å.", "At a charge of 0 the defect can capture a hole from the valence-band top, which frees 3.59 eV. The atoms then move, by 2.6 amu^½ Å in mass-weighted distance, and give 0.96 eV to phonons, so the emission peaks at 2.63 eV. Of that relaxation, 0.26 eV is the correction for the cell's size, mostly for the ions' polarisation beyond it. The motion and its forces are only those within the cell. By the forces that set off that motion, the phonons' mean energy is 93 meV, and so the Huang–Rhys factor is 10. That makes the band 0.70 eV wide at half its height in the cold, and 0.72 eV at 300 K. The two states' parabolas cross 1.8 eV up, which is the classical barrier to capture without light. Any error in HSE06's gap passes into these energies. Stiff modes rule the phonons' mean energy, so the Huang–Rhys factor is a lower bound. The hole is taken from its band's edge, though by this method it first traps itself in this crystal, by 0.51 eV, which would lower the zero-phonon line by as much. In our tests in GaN, this method's emission peaks were 0.15 to 0.9 eV too low.", "H₂ is taken as no richer than at 1000 K and 1 bar, and all else is at 0 K. Steam and hydrogen's other gaseous compounds are counted only as solids at 0 K, so in a crystal that hydrogen reduces easily the true formation energy is higher. With the Fermi level less than 2.49 eV above the valence-band top its energy is below zero, so it would form until it had pushed the Fermi level back."], "on_the_method": {"known_error": "This sort of defect wasn't checked systematically, but donors' levels deeper than 0.1 eV were 0.4 eV from measured ones on average, and anion vacancies' 0.6 eV; formation energies were 0.5 eV off for Schottky and Frenkel pairs, nearly all in halides, and a like calculation of neutral oxygen vacancies was 0.8 eV off."}}, "run_times": {"this_property": ["Our DFT code, HSE06 single point with band energies (24 atoms, 16 k-points, bands at 2 k-points): 61 s on 16 vCPUs (Intel Xeon).", "Our DFT code, r²SCAN single point with band energies (24 atoms, 60 k-points, bands at 4 k-points): 9 s on 16 vCPUs (Intel Xeon).", "Our DFT code, r²SCAN DFPT Γ-point phonons, permittivity and Born charges with their ground state (24 atoms, 24 k-points, further k-points of its own for the field's response): 54 s on 16 vCPUs (Intel Xeon).", "pydefect, finite-size charge corrections, 13 runs: 2 to 4 s each on 4 vCPUs (AMD EPYC), summing to 30 s.", "Its runs, timed or not, include those on the perfect crystal, and any on an element, but not those behind its hull of competing phases."]}}